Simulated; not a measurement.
{"formula": "Zr(NH3)F4", "space_group": "P-1", "property": "relaxed structure and formation energy", "method": {"name": "r²SCAN+rVV10", "program": "dft", "known_error": "On layered crystals in our tests, it missed measured formation enthalpies by 0.08 eV per atom and volumes by 1.9% on average; but in 131 F-rich crystals, r²SCAN+rVV10, mostly without a U, made every volume smaller than the measured one, by 6% on average. Its competing phases and elements may have used any of our builds. Put on one zero, their energies agreed within 0.13 meV per atom in nine of ten, but about one magnetic run in fifty ended in another state."}, "notes": ["A learned potential took the relaxation's first steps, and DFT finished it. No distortion of lower symmetry was looked for, except any that an order of spins or orbitals brings, so the crystal may be unstable against one.", "The hull is built from a list of measured and predicted phases of these elements, in the same method. Most of those were relaxed by a learned potential and then loosely by DFT, which in a few left the potential's cell as it was.", "In our tests the cohesive energies of 22 transition metals missed by 0.4 eV per atom on average, and a compound carries its elements' errors in proportion.", "The formation energy leaves out zero-point energy, which matters with so much hydrogen, and in our tests those of compounds rich in N–H bonds lay 0.06 to 0.19 eV per atom below their measured enthalpies.", "A label such as Zr1 counts that element's sites, in the structure's order.", "Our list of phases has no other structure of this formula, so none was compared.", "The gap in r²SCAN+rVV10 is typically 20 to 30% too narrow, by our tests."], "values": {"formation_energy_eV_per_atom": -2.485, "energy_above_hull_meV_per_atom": 0, "cohesive_energy_eV_per_atom": 4.86, "band_gap_eV": 5.48, "gap_is_direct": false, "least_direct_gap_eV": 5.66, "density_g_per_cm3": 3.55, "volume_Å3_per_atom": 9.58, "magnetic_order": "none", "dimensions_of_bonding": 2, "is_polar": false, "nearest_neighbours_Å": {"N–H": 1.02, "H–F": 1.91, "Zr–F": 1.97}, "neighbours": {"Zr1 and Zr2": "7 F at 1.97 to 2.20 Å and 1 N at 2.33 to 2.35 Å", "N1 and N2": "3 H at 1.02 Å and 1 Zr at 2.33 to 2.35 Å", "H1, H2, H5 and H6": "1 N at 1.02 Å, facing 1 F at 2.07 to 2.14 Å (N–H···F 117 to 177°)", "H3": "1 N at 1.02 Å, facing 1 F at 1.91 Å (N–H···F 170°)", "H4": "1 N at 1.02 Å, facing 1 F at 2.33 Å (N–H···F 147°)", "F1, F2 and F3": "2 Zr at 2.09 to 2.16 Å (138 to 162° apart)", "F4": "1 Zr at 1.98 Å", "F5": "1 H at 1.91 Å (bonded to another atom) and 1 Zr at 1.97 Å", "F6 and F8": "2 Zr at 2.14 to 2.20 Å (113 to 114° apart)", "F7": "1 H at 2.10 Å (bonded to another atom) and 2 Zr at 2.12 and 2.14 Å (Zr–F–Zr 129°)"}, "shortest_distances_of_other_pairs_Å": {"Zr–Zr": 3.61}, "lowest_mixture_of_other_formulas": [{"formula": "(NH4)2ZrF6", "space_group": "P-3m1", "share_of_atoms": 0.708, "formation_energy_eV_per_atom": -1.899, "structure_is_from": "OQMD"}, {"formula": "ZrF4", "space_group": "P2_1/c", "share_of_atoms": 0.208, "formation_energy_eV_per_atom": -4.088, "structure_is_from": "the Materials Project"}, {"formula": "ZrNF", "space_group": "P2_1/c", "share_of_atoms": 0.083, "formation_energy_eV_per_atom": -2.887, "structure_is_from": "the Materials Project"}], "energy_above_that_mixture_meV_per_atom": -48}, "structure": {"cell": {"a": 5.957, "b": 7.935, "c": 8.532, "alpha": 106.66, "beta": 104.86, "gamma": 106.31}, "sites": [["Zr", "2i", 0.2171, 0.2888, 0.3714], ["Zr", "2i", 0.2412, 0.7856, 0.3365], ["N", "2i", 0.17, 0.3559, 0.8722], ["N", "2i", 0.2009, 0.8551, 0.821], ["H", "2i", 0.1917, 0.29, 0.9585], ["H", "2i", 0.2142, 0.8865, 0.948], ["H", "2i", 0.2169, 0.4961, 0.9448], ["H", "2i", 0.3008, 0.7722, 0.796], ["H", "2i", 0.2944, 0.3458, 0.8109], ["H", "2i", 0.2919, 0.9774, 0.8097], ["F", "2i", 0.01, 0.7053, 0.4751], ["F", "2i", 0.0912, 0.9949, 0.342], ["F", "2i", 0.1418, 0.4835, 0.2624], ["F", "2i", 0.2485, 0.1699, 0.1448], ["F", "2i", 0.2889, 0.7434, 0.1099], ["F", "2i", 0.3936, 0.5733, 0.5839], ["F", "2i", 0.4239, 0.2676, 0.6053], ["F", "2i", 0.453, 0.951, 0.6108]], "relaxed_in": "r²SCAN+rVV10", "before_relaxation": {"source": "a calculated one from the Materials Project", "space_group": "P-1", "cell": {"a": 6.147, "b": 8.191, "c": 8.7, "alpha": 106.97, "beta": 104, "gamma": 106.73}, "sites": [["Zr", "2i", 0.2234, 0.2921, 0.3709], ["Zr", "2i", 0.2431, 0.7876, 0.3397], ["N", "2i", 0.1607, 0.3561, 0.8625], ["N", "2i", 0.1835, 0.8546, 0.8215], ["H", "2i", 0.1889, 0.2863, 0.9411], ["H", "2i", 0.1958, 0.9178, 0.9453], ["H", "2i", 0.2018, 0.4902, 0.941], ["H", "2i", 0.2693, 0.7644, 0.8203], ["H", "2i", 0.281, 0.3566, 0.799], ["H", "2i", 0.2822, 0.9519, 0.7866], ["F", "2i", 0.0091, 0.7174, 0.4803], ["F", "2i", 0.1073, 0.9969, 0.3321], ["F", "2i", 0.143, 0.4899, 0.2768], ["F", "2i", 0.2575, 0.1832, 0.1435], ["F", "2i", 0.2852, 0.7347, 0.1121], ["F", "2i", 0.3962, 0.5668, 0.5889], ["F", "2i", 0.4297, 0.2659, 0.5966], ["F", "2i", 0.4442, 0.9591, 0.6115]]}}, "notes_on_the_results": {"notes": ["Through its 1 N and 7 F, each Zr shares an edge with 1 Zr, and corners with 4 Zr.", "The strongest bonds, judged by their lengths, form layers, and the shortest contact between those is H–F at 1.91 Å. Between atoms other than H it is N–F at 2.83 Å.", "The formation energy is relative to ω-Zr (lower in r²SCAN+rVV10 than its usual form), N₂ molecules, H₂ molecules and F₂ molecules.", "The relaxed crystal is itself among the listed phases, one from the Materials Project, and the Materials Project or the COD lists a sample in its space group.", "No moments survive from a start with parallel spins.", "The band gap is indirect, from Γ to the zone-boundary point k = (0.5, 0, 0). The least direct gap lies at Γ. Here k is in the reciprocal axes of the conventional cell."]}, "run_times": {"relaxation_and_ground_state": ["The learned potential PET-MAD, first guess at the structure, which DFT may not use (36 atoms): 16 s on 4 vCPUs (AMD EPYC).", "r²SCAN+rVV10 single point (36 atoms, 36 k-points, spin-polarised): 13 s on 16 vCPUs (AMD EPYC).", "r²SCAN+rVV10 relaxation, 2 runs (36 atoms): 21 s (36 k-points, 10 steps) and 21 s (120 k-points, 2 steps) on 16 vCPUs (AMD EPYC).", "r²SCAN+rVV10 single point with band energies, 3 runs (36 atoms, 36 k-points): from 10 s (bands at 29 k-points) to 23 s (bands at 145 k-points) on 16 vCPUs (AMD EPYC), summing to 43 s.", "Together these used 27 vCPU-minutes."]}}